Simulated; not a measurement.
{"formula": "Tm2ZnS4", "space_group": "Pnma", "property": "relaxed structure and ground state", "method": {"name": "rVV10", "program": "VASP 6.6.1", "in_general": "The crystal is relaxed with density functional theory in VASP, a plane-wave PAW code, using rVV10, a nonlocal van der Waals functional, with spin. DFT starts from a learned potential's guess (PET-MAD or PET-OMat) where that lies near the starting structure, and from the starting structure too where the guess goes far. A few collinear magnetic orders are tried wherever a moment survives, and the relaxation keeps the starting symmetry unless such an order lowers it. All this is at 0 K, for perfectly ordered crystals, without zero-point energy, spin–orbit coupling or a Hubbard U. VASP gives the energies, forces and stresses, and our own optimiser moves the atoms and the cell, with the stress corrected for the finite cutoff.", "caveats": ["Tm's empty 4f level may really lie below the conduction band, and narrow the gap.", "Holding 4f in the core can leave false steps in formation energy against La and Lu, which keep it in the valence. We haven't measured them in rVV10. A frozen 4f shell overstates the lanthanides' contraction. In our r²SCAN tests against measured cells, insulators' volumes were typically 2% too large with Pr or Nd and 1 to 2% too small with Dy to Tm, against 0.5% too large with Y, La or Lu.", "Our PAW files hold the 4f electrons of Tm in the core, as those of a trivalent ion, so its 4f moments and levels are left out unless a method treats that shell by name."]}, "notes": ["Tm is calculated as trivalent, with its 4f electrons held in the core, so their moment and levels are left out."], "structure": {"cell": {"a": 13.404, "b": 7.805, "c": 6.322}, "sites": [["Tm", "4a", 0, 0, 0], ["Tm", "4c", 0.2334, 0.25, 0.4952], ["Zn", "4c", 0.4075, 0.25, 0.9137], ["S", "4c", 0.0712, 0.25, 0.7447], ["S", "4c", 0.4097, 0.25, 0.2768], ["S", "8d", 0.1688, 0.5108, 0.242]], "relaxed_in": "rVV10", "starting_structure": "a measured one from the Crystallography Open Database", "before_relaxation": {"space_group": "Pnma", "cell": {"a": 13.308, "b": 7.769, "c": 6.285}, "sites": [["Tm", "4a", 0, 0, 0], ["Tm", "4c", 0.2335, 0.25, 0.4944], ["Zn", "4c", 0.4074, 0.25, 0.9141], ["S", "4c", 0.0703, 0.25, 0.745], ["S", "4c", 0.41, 0.25, 0.279], ["S", "8d", 0.1682, 0.5129, 0.2421]]}}, "values": {"volume_Å3_per_atom": 23.62, "density_g_per_cm3": 5.34, "formation_energy_eV_per_atom": -1.77, "band_gap_eV": 2.31, "least_direct_gap_eV": 2.31, "magnetic_order_without_4f_moments": "none"}, "measured": ["Measured at an unlisted temperature: a = 13.308 Å, b = 7.769 Å and c = 6.285 Å (Lemoine et al., Acta Crystallographica C, 1990; COD 9007748). The relaxed volume is 1.8% larger. In the measured cell, the relaxed fractional coordinates put every atom within 0.02 Å of its measured place."], "notes_on_the_results": {"notes": ["Relaxed Tm₂ZnS₄: space group Pnma, 28 atoms in the primitive cell, 23.62 Å³ per atom, 5.34 g/cm³", "Neighbours: Tm1 has 6 S (2 at 2.70, 2 at 2.71 and 2 at 2.73 Å) [TmS₆ octahedron, angles 84 to 96°]. Tm2 has 6 S at 2.69 to 2.76 Å [TmS₆ octahedron, angles 83 to 96°]. Zn has 4 S (1 at 2.30, 2 at 2.39 and 1 at 2.41 Å) [ZnS₄ tetrahedron, angles 102 to 117°]. S1 has 1 Zn at 2.41 Å and 3 Tm (1 at 2.69 and 2 at 2.71 Å). S2 has 1 Zn at 2.30 Å and 3 Tm (2 at 2.70 and 1 at 2.74 Å). S3 has 1 Zn at 2.39 Å and 3 Tm (2 at 2.73 and 1 at 2.76 Å). The shortest Tm–Zn distance is 3.49 Å and Tm–Tm 3.90 Å.", "Formation energy: −1.770 eV per atom, from hcp Tm (space group P6_3/mmc), hcp Zn (space group P6_3/mmc) and orthorhombic S₈ (space group Fddd).", "Holding 4f in the core can leave false steps in formation energy against La and Lu, which keep it in the valence. We haven't measured them in rVV10. A frozen 4f shell overstates the lanthanides' contraction. In our r²SCAN tests against measured cells, insulators' volumes were typically 2% too large with Pr or Nd and 1 to 2% too small with Dy to Tm, against 0.5% too large with Y, La or Lu. Tm's empty 4f level may really lie below the conduction band, and narrow the gap.", "Magnetism: no moments survive from a start with parallel spins. Tm's 4f moment is left out, since its 4f electrons are held in the core.", "Band gap (rVV10): 2.31 eV, direct, at Γ."]}, "run_times": {"this_calculation": ["The learned potential PET-OMat, first guess at the structure, which DFT may not use (28 atoms): 7 s on 4 vCPUs (Intel Xeon).", "VASP, rVV10 single point, 2 runs (28 atoms): 1.7 min (8 k-points, spin-polarised, light settings) and 3.5 min (36 k-points) on 32 vCPUs (Intel Xeon).", "The learned potential PET-OMat, finite-difference Hessian to precondition DFT's relaxation (28 atoms): 10 s on 4 vCPUs (Intel Xeon).", "VASP, rVV10 relaxation (28 atoms, 8 k-points, 4 steps): 3.9 min on 32 vCPUs (Intel Xeon).", "VASP, rVV10 single point with band energies (28 atoms, 18 k-points, bands at 40 k-points): 7.7 min on 32 vCPUs (Intel Xeon).", "Together these used 9.0 vCPU-hours."]}}